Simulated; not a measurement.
{"material": "NbH₂ on BP(110)", "family": "metallic compounds on III–V and II–VI semiconductors", "design": {"semiconductor": "BP", "face": "(110)", "contact": "NbH2"}, "name": "NbH₂ on BP(110)", "semiconductor": "BP", "semiconductor_face": "(110)", "contact": "NbH2", "contact_structure": "relaxed from COD 9009022", "contact_space_group": "Fm-3m", "spin": "none, so any magnetic order is left out", "terminating_element": null, "segregated_element": null, "method": "Periodic cells of alternating semiconductor and contact, each with two interfaces and its own orientation of the contact, which takes the strain. The learned potential PET-MAD chose each cell's endings and arrangement. Our DFT code then relaxed all but the semiconductor's middle in r²SCAN (PAW, 480 eV). A barrier joins r²SCAN's Fermi level to the bulk's HSE06 band edges through the electrostatic potential in that middle, with spin–orbit coupling in the valence edge. It and the interface energy are means of the cell's two interfaces. The interface energy is against the bulk semiconductor and the strained contact, whose strain energy is the learned potential's, at the chemical potentials given, which are in the middle of any range that is left free, and against the pure element for any added atoms. That with no reservoir has each cell at the potentials that favour it least, of those that the two crystals allow. A relaxation has settled once its forces are under 0.12 eV/Å and the next step promises under 0.03 eV, or once they are under 0.35 eV/Å and two steps have gained under 0.03 eV.", "check_against_measurements": {"summary": "This method failed its comparison with measurements on such contacts. Against 47 published barriers of cleanly laid contacts on III–V crystals, nearly all pure metals and two on an antimony-covered face, it was 0.30 eV off (root mean square), and 0.19 eV too low on average. The difference between two contacts on one crystal was 0.22 eV off, which is worse than the 0.17 eV of predicting none, though the difference between two semiconductors under one metal did beat that. These compounds, the ordered alloys and interface energies are unchecked. So these values are this method's, and aren't known to be a real contact's.", "properties": {}}, "notes": ["with one cell, the barrier is that of the arrangement found, and another search could give a different one", "every interface is clean and at 0 K; the search lets the outer 3 to 4 Å of each crystal mix, which for a reactive metal can take up most or all of the contact, as that may be only 11 Å thick", "the search is short and can miss the lowest arrangement, and the barriers have no image lowering or band bending", "the k-mesh is shifted to leave out the zone's centre, so states at a band's very edge aren't sampled; a negative barrier means that the Fermi level lies in the band, and its size is rough", "VASP supplied the band edges' small steps from the k-mesh to the true extrema, and the spin–orbit shift"], "electron_barrier_eV": 1.26, "hole_barrier_eV": 0.69, "hse06_band_gap_eV": 1.95, "interface_energy_J_per_m2": 1.16, "interface_energy_with_no_reservoir_J_per_m2": 1.68, "values_are": "means over the cells", "cells_without_a_result": 0, "barrier_standard_error_eV": 0.14, "barrier_standard_error_is": "from the 0.14 eV by which such a contact's cells usually scatter", "chemical_potentials_against_the_elements_eV": {"B": -0.48, "P": -0.48, "Nb": -0.41, "H": -0.2}, "cells": [{"contact_face": "(100)", "contact_strains_percent": [-0.3, -6.0], "area_angstrom2": 58.1, "formula": "H60B54Nb37P56", "electron_barrier_eV": 1.26, "hole_barrier_eV": 0.69, "interface_energy_J_per_m2": 1.16, "rough_electron_barriers_at_the_semiconductors_upper_and_lower_faces_from_the_field_in_its_middle_eV": [1.15, 1.37], "k_mesh": [4, 4, 1], "largest_force_eV_per_angstrom": 0.08, "relaxation_settled": true, "thickest_mixed_layer_angstrom": 0.7, "contact_atoms": 97, "contact_atoms_over_3.6_angstrom_from_the_semiconductors": 57, "structure_from_the_learned_potential": {"lattice_angstrom": [[6.409, 0.0, 0.0], [0.0, 9.064, 0.0], [-3.148, 0.529, 36.271]], "species": ["Nb", "Nb", "Nb", "Nb", "Nb", "Nb", "H", "H", "H", "H", "H", "H", "H", "H", "H", "H", "H", "H", "Nb", "Nb", "Nb", "Nb", "Nb", "Nb", "B", "B", "P", "P", "B", "B", "P", "P", "P", "P", "B", "B", "P", "P", "B", "B", "B", "P", "B", "P", "B", "P", "B", "P", "B", "P", "B", "P", "B", "P", "B", "P", "B", "P", "B", "P", "B", "P", "B", "P", "B", "P", "B", "P", "B", "P", "B", "P", "B", "P", "B", "P", "B", "P", "B", "P", "B", "P", "B", "P", "B", "P", "B", "P", "B", "P", "B", "P", "B", "P", "B", "P", "B", "P", "B", "P", "B", "P", "B", "P", "P", "B", "B", "P", "P", "P", "B", "B", "B", "P", "P", "B", "B", "B", "P", "P", "P", "B", "B", "B", "B", "P", "P", "P", "B", "P", "P", "Nb", "P", "P", "B", "Nb", "Nb", "Nb", "Nb", "Nb", "Nb", "H", "H", "H", "H", "H", "H", "H", "H", "H", "H", "H", "H", "Nb", "Nb", "Nb", "Nb", "Nb", "Nb", "H", "H", "H", "H", "H", "H", "H", "H", "H", "H", "H", "H", "Nb", "Nb", "Nb", "Nb", "Nb", "Nb", "H", "H", "H", "H", "H", "H", "H", "H", "H", "H", "H", "H", "Nb", "Nb", "Nb", "Nb", "Nb", "Nb", "H", "H", "H", "H", "H", "H", "H", "H", "H", "H", "H", "H"], "cartesian_positions_angstrom": [[3.207, 6.521, -13.026], [6.411, 6.521, -13.025], [3.204, 0.55, -12.915], [6.408, 0.55, -12.914], [3.208, 3.478, -12.871], [6.413, 3.478, -12.871], [4.811, 6.471, -11.889], [1.607, 6.471, -11.889], [6.412, 8.006, -11.877], [3.208, 8.006, -11.878], [4.807, 0.634, -11.807], [1.603, 0.634, -11.808], [4.81, 3.362, -11.713], [1.605, 3.362, -11.712], [3.214, 5.06, -11.74], [6.419, 5.061, -11.739], [6.409, 2.025, -11.561], [3.204, 2.024, -11.561], [4.811, 8.05, -10.68], [1.607, 8.05, -10.68], [4.816, 4.984, -10.597], [1.611, 4.984, -10.597], [4.813, 1.981, -10.097], [1.608, 1.981, -10.097], [0.005, 0.364, -9.861], [3.21, 0.364, -9.861], [6.416, 3.742, -9.012], [3.212, 3.742, -9.012], [4.814, 6.679, -8.813], [1.61, 6.679, -8.813], [3.211, 7.849, -8.66], [6.415, 7.849, -8.66], [1.606, 1.173, -7.336], [4.81, 1.172, -7.337], [3.208, 4.526, -7.195], [6.413, 4.526, -7.195], [4.811, 5.652, -7.175], [1.606, 5.652, -7.175], [6.413, 0.041, -7.158], [3.207, 0.041, -7.158], [4.809, 6.815, -5.587], [3.207, 3.384, -5.622], [4.809, 2.26, -5.654], [3.207, 7.948, -5.583], [1.605, 6.816, -5.587], [0.002, 3.384, -5.622], [1.604, 2.26, -5.653], [0.002, 7.948, -5.583], [0.0, 0.0, -4.006], [4.807, 5.665, -4.006], [0.0, 4.532, -4.006], [4.807, 1.133, -4.006], [3.205, 0.0, -4.006], [1.602, 5.665, -4.006], [3.205, 4.532, -4.006], [1.602, 1.133, -4.006], [1.602, 2.266, -2.403], [0.0, 7.931, -2.403], [1.602, 6.798, -2.403], [0.0, 3.399, -2.403], [4.807, 2.266, -2.403], [3.205, 7.931, -2.403], [4.807, 6.798, -2.403], [3.205, 3.399, -2.403], [3.205, 4.532, -0.801], [1.602, 1.133, -0.801], [3.205, 9.064, -0.801], [1.602, 5.665, -0.801], [6.409, 4.532, -0.801], [4.807, 1.133, -0.801], [6.409, 9.064, -0.801], [4.807, 5.665, -0.801], [4.807, 6.798, 0.801], [3.205, 3.399, 0.801], [4.807, 2.266, 0.801], [3.205, 7.931, 0.801], [1.602, 6.798, 0.801], [0.0, 3.399, 0.801], [1.602, 2.266, 0.801], [0.0, 7.931, 0.801], [0.0, 0.0, 2.403], [4.807, 5.665, 2.403], [0.0, 4.532, 2.403], [4.807, 1.133, 2.403], [3.205, 0.0, 2.403], [1.602, 5.665, 2.403], [3.205, 4.532, 2.403], [1.602, 1.133, 2.403], [1.602, 2.266, 4.006], [0.0, 7.931, 4.006], [1.602, 6.798, 4.006], [0.0, 3.399, 4.006], [4.807, 2.266, 4.006], [3.205, 7.931, 4.006], [4.807, 6.798, 4.006], [3.205, 3.399, 4.006], [3.203, 4.526, 5.619], [1.6, 1.139, 5.619], [3.201, 0.005, 5.593], [1.598, 5.659, 5.61], [-0.004, 4.523, 5.618], [4.804, 1.134, 5.616], [-0.001, 0.004, 5.611], [4.807, 5.662, 5.614], [3.196, 7.936, 7.178], [1.597, 6.799, 7.204], [4.803, 6.811, 7.209], [-0.001, 7.937, 7.217], [6.399, 3.384, 7.23], [3.206, 3.389, 7.234], [4.803, 2.248, 7.237], [1.598, 2.261, 7.241], [3.189, -0.008, 8.772], [1.589, 5.637, 8.787], [4.806, 5.664, 8.805], [6.399, 4.542, 8.812], [3.204, 4.559, 8.815], [0.002, 0.001, 8.836], [4.797, 1.111, 8.857], [1.599, 1.13, 8.862], [3.145, 7.857, 10.282], [4.791, 2.332, 10.385], [1.61, 2.343, 10.395], [1.603, 6.681, 10.405], [4.797, 6.756, 10.41], [0.031, 7.886, 10.408], [3.205, 3.477, 10.453], [6.403, 3.459, 10.46], [0.307, 8.553, 12.176], [1.622, 5.734, 12.182], [4.79, 5.828, 12.216], [4.47, 8.472, 12.23], [1.624, 2.183, 12.336], [4.776, 2.066, 12.344], [1.784, 8.528, 12.999], [3.214, 4.017, 13.125], [6.404, 4.033, 13.127], [0.072, 0.934, 13.819], [0.081, 6.963, 13.823], [3.172, 6.899, 13.955], [3.172, 1.037, 14.01], [1.648, 4.005, 14.663], [4.891, 4.003, 14.674], [0.064, 2.637, 14.855], [0.066, 5.313, 14.909], [3.282, 2.738, 14.946], [3.282, 5.248, 14.965], [4.864, 7.022, 14.99], [4.881, 0.967, 15.018], [1.587, 7.014, 15.081], [1.559, 0.963, 15.102], [0.016, 8.474, 15.126], [3.217, 8.47, 15.198], [1.655, 5.417, 16.094], [4.897, 5.434, 16.088], [1.651, 2.572, 16.086], [4.905, 2.567, 16.089], [4.854, 8.529, 16.245], [1.595, 8.52, 16.276], [3.237, 8.552, 17.373], [3.275, 5.52, 17.287], [3.275, 2.514, 17.277], [0.018, 8.552, 17.399], [0.07, 5.524, 17.296], [0.073, 2.502, 17.294], [1.65, 1.068, 17.418], [1.652, 6.926, 17.423], [1.679, 3.995, 17.409], [4.86, 1.058, 17.407], [4.859, 6.944, 17.407], [4.876, 4.002, 17.4], [0.049, 7.018, 18.557], [0.068, 4.014, 18.528], [0.048, 1.026, 18.559], [3.259, 7.021, 18.544], [3.278, 4.014, 18.531], [3.256, 1.029, 18.541], [1.658, 7.044, 19.71], [1.672, 4.014, 19.691], [1.658, 1.035, 19.702], [4.857, 7.046, 19.711], [4.877, 4.015, 19.69], [4.854, 1.034, 19.704], [0.05, 8.555, 19.782], [0.065, 5.508, 19.791], [0.061, 2.53, 19.807], [3.256, 8.559, 19.769], [3.268, 5.514, 19.786], [3.264, 2.525, 19.801], [4.868, 5.516, 20.939], [4.862, 2.53, 20.96], [4.854, 8.585, 20.928], [1.666, 5.516, 20.941], [1.662, 2.53, 20.962], [1.656, 8.585, 20.926], [0.062, 5.475, 22.071], [0.058, 2.554, 22.096], [0.054, 8.628, 22.063], [3.268, 5.476, 22.072], [3.264, 2.554, 22.098], [3.257, 8.63, 22.065], [4.867, 7.054, 22.113], [4.868, 4.04, 22.214], [4.862, 1.011, 22.175], [1.662, 7.054, 22.113], [1.663, 4.04, 22.216], [1.658, 1.01, 22.174]]}, "structure_relaxed_in_r2scan": {"lattice_angstrom": [[6.409, 0.0, 0.0], [0.0, 9.064, 0.0], [-3.151, 0.554, 36.124]], "species": ["Nb", "Nb", "Nb", "Nb", "Nb", "Nb", "H", "H", "H", "H", "H", "H", "H", "H", "H", "H", "H", "H", "Nb", "Nb", "Nb", "Nb", "Nb", "Nb", "B", "B", "P", "P", "B", "B", "P", "P", "P", "P", "B", "B", "P", "P", "B", "B", "B", "P", "B", "P", "B", "P", "B", "P", "B", "P", "B", "P", "B", "P", "B", "P", "B", "P", "B", "P", "B", "P", "B", "P", "B", "P", "B", "P", "B", "P", "B", "P", "B", "P", "B", "P", "B", "P", "B", "P", "B", "P", "B", "P", "B", "P", "B", "P", "B", "P", "B", "P", "B", "P", "B", "P", "B", "P", "B", "P", "B", "P", "B", "P", "P", "B", "B", "P", "P", "P", "B", "B", "B", "P", "P", "B", "B", "B", "P", "P", "P", "B", "B", "B", "B", "P", "P", "P", "B", "P", "P", "Nb", "P", "P", "B", "Nb", "Nb", "Nb", "Nb", "Nb", "Nb", "H", "H", "H", "H", "H", "H", "H", "H", "H", "H", "H", "H", "Nb", "Nb", "Nb", "Nb", "Nb", "Nb", "H", "H", "H", "H", "H", "H", "H", "H", "H", "H", "H", "H", "Nb", "Nb", "Nb", "Nb", "Nb", "Nb", "H", "H", "H", "H", "H", "H", "H", "H", "H", "H", "H", "H", "Nb", "Nb", "Nb", "Nb", "Nb", "Nb", "H", "H", "H", "H", "H", "H", "H", "H", "H", "H", "H", "H"], "cartesian_positions_angstrom": [[3.207, 6.468, -13.027], [6.412, 6.469, -13.026], [3.206, 0.526, -12.884], [6.412, 0.527, -12.882], [3.206, 3.445, -12.812], [6.408, 3.443, -12.81], [4.808, 6.43, -11.871], [1.604, 6.429, -11.871], [6.41, 7.954, -11.874], [3.206, 7.953, -11.875], [4.807, 0.589, -11.805], [1.605, 0.589, -11.802], [4.807, 3.35, -11.622], [1.603, 3.35, -11.623], [3.206, 5.013, -11.692], [6.41, 5.014, -11.693], [6.409, 2.01, -11.442], [3.206, 2.01, -11.444], [4.807, 8.002, -10.679], [1.604, 8.0, -10.678], [4.809, 4.977, -10.582], [1.603, 4.974, -10.583], [4.808, 2.004, -10.065], [1.603, 2.003, -10.065], [0.002, 0.332, -9.923], [3.205, 0.332, -9.921], [6.41, 3.742, -9.006], [3.206, 3.742, -9.007], [4.808, 6.717, -8.789], [1.603, 6.715, -8.789], [3.205, 7.874, -8.636], [6.41, 7.874, -8.637], [1.603, 1.171, -7.337], [4.808, 1.171, -7.336], [3.205, 4.525, -7.202], [6.41, 4.525, -7.202], [4.808, 5.649, -7.178], [1.603, 5.649, -7.178], [6.41, 0.044, -7.148], [3.205, 0.044, -7.148], [4.807, 6.807, -5.592], [3.205, 3.391, -5.619], [4.807, 2.261, -5.658], [3.205, 7.942, -5.586], [1.603, 6.807, -5.592], [0.0, 3.391, -5.618], [1.603, 2.261, -5.658], [0.0, 7.942, -5.586], [0.0, 0.0, -4.006], [4.807, 5.665, -4.006], [0.0, 4.532, -4.006], [4.807, 1.133, -4.006], [3.205, 0.0, -4.006], [1.602, 5.665, -4.006], [3.205, 4.532, -4.006], [1.602, 1.133, -4.006], [1.602, 2.266, -2.403], [0.0, 7.931, -2.403], [1.602, 6.798, -2.403], [0.0, 3.399, -2.403], [4.807, 2.266, -2.403], [3.205, 7.931, -2.403], [4.807, 6.798, -2.403], [3.205, 3.399, -2.403], [3.205, 4.532, -0.801], [1.602, 1.133, -0.801], [3.205, 9.064, -0.801], [1.602, 5.665, -0.801], [6.409, 4.532, -0.801], [4.807, 1.133, -0.801], [6.409, 9.064, -0.801], [4.807, 5.665, -0.801], [4.807, 6.798, 0.801], [3.205, 3.399, 0.801], [4.807, 2.266, 0.801], [3.205, 7.931, 0.801], [1.602, 6.798, 0.801], [0.0, 3.399, 0.801], [1.602, 2.266, 0.801], [0.0, 7.931, 0.801], [0.0, 0.0, 2.403], [4.807, 5.665, 2.403], [0.0, 4.532, 2.403], [4.807, 1.133, 2.403], [3.205, 0.0, 2.403], [1.602, 5.665, 2.403], [3.205, 4.532, 2.403], [1.602, 1.133, 2.403], [1.602, 2.266, 4.006], [0.0, 7.931, 4.006], [1.602, 6.798, 4.006], [0.0, 3.399, 4.006], [4.807, 2.266, 4.006], [3.205, 7.931, 4.006], [4.807, 6.798, 4.006], [3.205, 3.399, 4.006], [3.207, 4.526, 5.621], [1.604, 1.143, 5.617], [3.203, 0.003, 5.594], [1.6, 5.661, 5.61], [-0.003, 4.523, 5.621], [4.805, 1.136, 5.617], [0.002, 0.007, 5.607], [4.808, 5.665, 5.614], [3.201, 7.938, 7.179], [1.6, 6.801, 7.204], [4.809, 6.814, 7.209], [0.003, 7.942, 7.205], [6.4, 3.385, 7.236], [3.212, 3.391, 7.238], [4.806, 2.245, 7.245], [1.602, 2.261, 7.249], [3.19, -0.01, 8.773], [1.596, 5.633, 8.78], [4.811, 5.68, 8.806], [6.398, 4.544, 8.822], [3.218, 4.559, 8.824], [0.014, -0.005, 8.821], [4.805, 1.107, 8.87], [1.606, 1.135, 8.869], [3.116, 7.859, 10.285], [4.803, 2.326, 10.412], [1.623, 2.346, 10.415], [1.59, 6.676, 10.391], [4.792, 6.775, 10.412], [0.046, 7.894, 10.388], [3.218, 3.475, 10.457], [6.416, 3.456, 10.46], [0.335, 8.632, 12.133], [1.648, 5.779, 12.18], [4.813, 5.892, 12.225], [4.478, 8.515, 12.16], [1.659, 2.158, 12.368], [4.805, 2.122, 12.4], [1.816, 8.587, 12.87], [3.241, 4.052, 13.171], [6.45, 4.047, 13.18], [0.085, 0.984, 13.863], [0.12, 7.017, 13.794], [3.192, 6.976, 13.897], [3.192, 1.043, 13.984], [1.657, 4.03, 14.552], [4.886, 4.03, 14.549], [0.066, 2.672, 14.857], [0.068, 5.372, 14.83], [3.292, 2.749, 14.876], [3.289, 5.31, 14.856], [4.893, 7.018, 14.934], [4.886, 0.986, 15.015], [1.613, 7.044, 15.032], [1.597, 0.962, 15.086], [0.055, 8.505, 15.105], [3.241, 8.51, 15.161], [1.672, 5.442, 16.058], [4.883, 5.455, 16.048], [1.677, 2.596, 16.062], [4.882, 2.587, 16.09], [4.86, 8.511, 16.255], [1.637, 8.518, 16.314], [3.266, 8.54, 17.35], [3.276, 5.522, 17.228], [3.275, 2.518, 17.23], [0.031, 8.542, 17.351], [0.074, 5.525, 17.225], [0.079, 2.515, 17.227], [1.66, 1.083, 17.36], [1.661, 6.927, 17.393], [1.669, 4.028, 17.363], [4.861, 1.053, 17.351], [4.864, 6.944, 17.379], [4.869, 4.037, 17.358], [0.058, 7.018, 18.524], [0.053, 4.025, 18.487], [0.057, 1.022, 18.494], [3.258, 7.014, 18.525], [3.268, 4.022, 18.488], [3.254, 1.022, 18.496], [1.658, 7.043, 19.655], [1.659, 4.015, 19.641], [1.655, 1.026, 19.621], [4.863, 7.046, 19.655], [4.865, 4.018, 19.643], [4.862, 1.02, 19.62], [0.054, 8.561, 19.713], [0.057, 5.514, 19.746], [0.059, 2.532, 19.724], [3.257, 8.559, 19.712], [3.261, 5.511, 19.748], [3.26, 2.532, 19.727], [4.862, 5.523, 20.894], [4.864, 2.514, 20.87], [4.861, 8.586, 20.846], [1.658, 5.524, 20.895], [1.657, 2.514, 20.871], [1.655, 8.588, 20.846], [0.055, 5.446, 21.989], [0.054, 2.557, 22.007], [0.055, 8.607, 21.974], [3.259, 5.445, 21.992], [3.261, 2.556, 22.008], [3.258, 8.608, 21.974], [4.862, 7.057, 22.026], [4.86, 4.024, 22.152], [4.862, 1.017, 22.094], [1.658, 7.058, 22.025], [1.658, 4.025, 22.152], [1.659, 1.019, 22.095]]}}], "notes_on_the_results": {"notes": ["the search could add or remove atoms at the chemical potentials given, as if from a reservoir, and the interface energy includes what that gained; had the two crystals been their only source, with pure elements left over, the same cells would give 1.68 J/m², or less if those elements reacted in turn"]}, "run_times": ["structure search with the learned potential PET-MAD, 3 runs (96 to 207 atoms): 876 to 1,141 s each on 16 vCPUs (AMD EPYC).", "r²SCAN relaxation in our DFT code (207 atoms): 260 s on 16 vCPUs (AMD EPYC).", "r²SCAN single point in our DFT code (207 atoms): 491 s on 16 vCPUs (AMD EPYC)."]}